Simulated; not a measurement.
{"formula": "Ba2Nb2O7", "space_group": "Cmc2_1", "property": "point defect", "of": {"defect": "F on O's site", "site": ["O", "4a", 0, 0.2968, 0.2116]}, "method": {"name": "r²SCAN supercell at one k-point, searched from several starting structures in PBEsol, relaxed in VASP, given its energies by single points in our DFT code, corrected for its size, and set against HSE06's band edges", "program": "VASP 6.6.1 for the supercells' structures, with our DFT code for their energies, our DFT code for the band edges and the permittivity, and pydefect 0.10.1 for the correction", "known_error": "Twenty donors' levels were 0.15 eV from measured ones on average, but the seven deeper than 0.1 eV were 0.4 off and the worst 1.4; formation energies were 0.5 eV off for Schottky and Frenkel pairs, nearly all in halides, and a like calculation of neutral oxygen vacancies was 0.8 eV off. All those tests but the oxygen vacancies' had VASP's energies for the supercells, and not our DFT code's. The cells weren't relaxed again in our DFT code, which would usually change the energies only slightly. A capture's relaxation and emission peak are more sensitive to that."}, "notes": ["The remaining notes are on the crystal's structure and ground state.", "In a wide-gap oxide of Ti, V, Nb, Ta, Mo or W, the gap in r²SCAN is typically 0 to 15% below the measured edge of absorption, by our tests."], "caution": "Some of these results are doubtful; see the notes after them.", "values": {"host_band_gap_eV": 4.26, "stable_charges": [1, 0], "further_charges_may_be_stable": true, "transition_levels": [{"charges": "+1/0", "above_valence_band_eV": 3.57, "below_conduction_band_eV": 0.69, "kind": "electron localised at the defect"}], "formation_energy_with_fermi_level_at_valence_band_top_eV": {"+1": -3.05, "0": 0.53, "-1": 4.96}, "formation_energy_with_fermi_level_in_mid_gap_eV": -0.92, "growth_for_these_energies": {"favours_the_defect": "most", "chemical_potentials_from_elements_at_0_K_eV": {"F": -4.7, "O": -3.8}, "in_equilibrium_with": ["the phases into which the crystal would decompose, in its place", "solid BaNb₂O₆ from the Materials Project", "solid Ba₅Nb₄O₁₅ from the Materials Project", "solid BaF₂ from the Materials Project", "solid Ba₉Nb₁₀O₃₀ from the Materials Project"]}, "unpaired_electrons": {"+1": 0, "0": 1}, "capture_of_a_carrier": {"charge_before": 0, "captures": "hole", "zero_phonon_line_eV": 3.57, "relaxation_energy_eV": 0.64, "mean_phonon_energy_meV": 85, "huang_rhys_factor": null, "classical_barrier_to_nonradiative_capture_eV": null, "emission_peak_if_radiative_eV": 2.94, "emission_width_at_300_K_eV": 0.57}}, "structure": {"cell": {"a": 4.018, "b": 27.277, "c": 6.019}, "sites": [["Ba", "4a", 0, 0.0514, 0], ["Ba", "4a", 0, 0.2008, 0.4276], ["Nb", "4a", 0, 0.3364, 0.451], ["Nb", "4a", 0, 0.4389, 0.9934], ["O", "4a", 0, 0.0531, 0.5242], ["O", "4a", 0, 0.1527, 0.9833], ["O", "4a", 0, 0.2873, 0.6632], ["O", "4a", 0, 0.2968, 0.2116], ["O", "4a", 0, 0.3906, 0.7828], ["O", "4a", 0, 0.403, 0.2788], ["O", "4a", 0, 0.4941, 0.7899]], "relaxed_in": "r²SCAN", "starting_structure": "a guess, made by putting other elements into another crystal's structure, and relaxing or resizing it with learned potentials"}, "ground_state": {"method": "r²SCAN", "program": "our DFT code", "energy_above_hull_meV_per_atom": 10, "magnetic_order": "none"}, "notes_on_the_results": {"notes": ["Charges from +1 to −1 were calculated, in a supercell of 88 atoms whose images lie 10.0 Å apart. There, at one mean-value k-point, away from Γ, VASP relaxed twelve defect structures with PBEsol, and then, with r²SCAN, the best at each charge that the defect held. A relaxation stops, often at its first step in the second functional, once it is predicted to gain under 4 meV more in the first or 8 meV in the second, and that gain is counted. One that runs out of steps may have up to 50 meV left. The size correction (after Kumagai and Oba) uses a static permittivity of 25 to 195 by axis. Of three sites it is on the one that is lowest at a charge of +1, by 0.12 and 0.15 eV in PBEsol. Its other charges were started only there, and on another site its levels may differ. Of the seven sites that O has, only three were calculated.", "Aligned by the mean electrostatic potential, HSE06's valence-band top lies 0.73 eV below r²SCAN's, and its conduction-band bottom 0.30 eV above r²SCAN's, whose gap is 3.23 eV with the supercell's settings. Unless it is said below, a deep level stays put while those edges move, so its depth changes by that edge's shift.", "The formation energies and levels are from single points in our DFT code with r²SCAN, at the same k-point, on the structures that VASP relaxed: the perfect cell's and the defect's at charges of +1, 0 and −1, and also as the trapped electron distorts it. The elements' energies are our DFT code's too, as the chemical potentials are. The structures, the spins, the orbitals that decide which states count and the relaxation that follows a capture are VASP's. So are r²SCAN's own gap and band edges above, and the energy by which the perfect crystal traps a carrier, which therefore compares only roughly with the energies here.", "At the level (+1/0) the electron is localised on a single Nb (one with 6 O neighbours). Its energy is taken from the orbital that it fills, in the distorted cell with that orbital empty, since r²SCAN would spread it out, and moves with the conduction-band bottom from r²SCAN to HSE06. It isn't known whether the defect can turn negative, since no starting structure put a second electron into the first one's distortion.", "At a charge of +1, it has 1 Nb at 2.05 Å and 2 Ba at 2.61 Å, where O had 1 Nb at 1.80 Å and 2 Ba at 2.64 Å. At a charge of 0 the defect has the localised electron. 56% of its orbital is on one Nb, with 11% on another Nb nearby. The first Nb's 6 bonds to O, of 1.97 to 2.26 Å, lengthen by between 0.00 and 0.08 Å.", "These energies put the crystal 10 meV per atom above its competing phases of other formulas, which is within the functional's error, so it is taken as level with them, which narrows the chemical potentials' range or fixes them.", "At a charge of 0 the defect can capture a hole from the valence-band top, which frees 3.57 eV. The atoms then move, and give 0.64 eV to phonons, so the emission peaks at 2.94 eV. Of that relaxation, 0.29 eV is the correction for the cell's size, mostly for the ions' polarisation beyond it. The motion and its forces are only those within the cell. By the forces that set off that motion, the phonons' mean energy is 85 meV. That makes the band 0.55 eV wide at half its height in the cold, and 0.57 eV at 300 K. The classical barrier to capture and the Huang–Rhys factor are too sensitive to the small forces that were left on the initial structure to be given. Any error in HSE06's gap passes into these energies. Stiff modes rule the phonons' mean energy, so a Huang–Rhys factor made from it would be a lower bound. The hole is taken from its band's edge, though by this method it first traps itself in this crystal, by 0.69 eV, which would lower the zero-phonon line by as much. In our tests in GaN, this method's emission peaks were 0.15 to 0.9 eV too low.", "At a charge of −1 the extra electrons spread widely from each of the search's usual starting structures that settled in PBEsol, whose conduction band lies too low. A DX centre isn't ruled out.", "By this method an electron also traps itself in the perfect crystal, by 0.32 eV, so no more than the rest of its depth binds it to the defect.", "F₂ and O₂ are taken as no richer than at 1000 K and 1 bar, and all else is at 0 K. With the Fermi level less than 3.05 eV above the valence-band top its energy is below zero, so it would form until it had pushed the Fermi level back. The supercell's shape and volume were held, and the strain around this F reaches its images, so the formation energies may be too high or too low.", "At a charge of −1, where it isn't stable, the last carriers may be the band's own, which only so small a cell holds near the defect. Only the nearest neighbours are listed, so longer bonds may be left out. In such a compound of Nb, HSE06's gap may be too wide as well as too narrow, and the levels' depths err with it. The edges' error also passes into the formation energies of charged states, and of those with a shallow or localised carrier."]}, "run_times": {"this_property": ["Our DFT code, r²SCAN single point (22 atoms, 40 k-points): 19 s on 4 vCPUs (AMD EPYC).", "Our DFT code, HSE06 single point (22 atoms, 36 k-points): 82 s on 16 vCPUs (AMD EPYC).", "Our DFT code, r²SCAN single point with band energies (22 atoms, 100 k-points, bands at 4 k-points): 35 s on 4 vCPUs (AMD EPYC).", "Our DFT code, r²SCAN DFPT Γ-point phonons, permittivity and Born charges with their ground state (22 atoms, 40 k-points, further k-points of its own for the field's response): 1.8 min on 16 vCPUs (AMD EPYC).", "Our DFT code, r²SCAN DFPT Γ-point phonons with their ground state (22 atoms, 120 k-points): 3.3 min on 16 vCPUs (AMD EPYC).", "pydefect, finite-size charge corrections, 17 runs: 3 to 6 s each on 4 vCPUs (AMD EPYC), summing to 63 s.", "Our DFT code, r²SCAN single point, 5 runs (88 atoms, 1 k-point): from 59 s (charged cell) to 2.2 min (spin-polarised) on 4 vCPUs (Intel Xeon), summing to 7.9 min.", "Our DFT code, r²SCAN single point with band energies (22 atoms, 100 k-points, bands at 14 k-points): 78 s on 4 vCPUs (Intel Xeon).", "Its runs, timed or not, include those on the perfect crystal, and any on an element, but not those behind its hull of competing phases."]}}